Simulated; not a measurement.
{"formula": "CsTlCoBr4", "space_group": "P2_1/m", "property": "band gap", "method": {"name": "HSE06, without phonons or spin–orbit coupling, but for the values that name the coupling", "program": "dft", "known_error": "In our tests on 44 magnetic insulators of 3d metals, HSE06 missed the measured gap, mostly an edge of absorption, by 0.7 eV on average, and was usually too wide."}, "notes": ["Whether the gap is direct is judged in the zone of the magnetic cell, which is twice as large as the crystal's primitive cell and folds its bands.", "Excitations within a partly filled d shell can absorb light far below this gap.", "That is with the moments along c, and is only an estimate, since a magnet's band edges may be other states in the two methods.", "The remaining notes are on the crystal's structure and ground state.", "r²SCAN+U+rVV10 can choose the wrong magnetic order, or give one to a crystal that really has none."], "values": {"band_gap_eV": 3.65, "gap_type": "indirect", "least_direct_gap_eV": 3.71, "band_gap_with_spin_orbit_eV": 3.6, "sizes_of_the_largest_moments_within_atomic_spheres_μB": {"Co": 2.59}}, "structure": {"cell": {"a": 6.661, "b": 7.46, "c": 10.373, "beta": 112.95}, "sites": [["Cs", "2e", 0.1696, 0.25, 0.4054], ["Tl", "2e", 0.3109, 0.25, 0.972], ["Co", "2e", 0.6711, 0.25, 0.7888], ["Br", "2e", 0.8716, 0.25, 0.0401], ["Br", "2e", 0.8936, 0.25, 0.6546], ["Br", "4f", 0.4438, -0.012, 0.7311]], "relaxed_in": "r²SCAN+U+rVV10 (U = 2.3 eV on Co)", "starting_structure": "a calculated one from the Alexandria database"}, "ground_state": {"method": "r²SCAN+U+rVV10", "program": "dft", "energy_above_hull_meV_per_atom": 5, "band_gap_eV": 2.85, "band_gap_with_spin_orbit_eV": 2.81, "magnetic_order": "antiferromagnetic"}, "notes_on_the_results": {"notes": ["The gap with spin–orbit coupling is HSE06's, less the 0.05 eV that the coupling takes from the gap in r²SCAN+U+rVV10 on this structure."]}, "run_times": {"this_property": ["HSE06 single point with band energies (28 atoms, 9 k-points, bands at 8 k-points, spin-polarised): 3.1 min on 32 vCPUs (Intel Xeon)."]}}